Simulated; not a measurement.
{"formula": "OsB2", "space_group": "Pmmn", "property": "relaxed structure and ground state", "method": {"name": "BLYP", "program": "dft", "in_general": "The crystal is relaxed with density functional theory in a plane-wave PAW code, using BLYP, a GGA functional, with spin. DFT starts from a learned potential's guess (PET-MAD or PET-OMat) where that lies near the starting structure, and from the starting structure too where the guess goes far. A few collinear magnetic orders are tried wherever a moment survives, and the relaxation keeps the starting symmetry unless such an order lowers it. All this is at 0 K, for perfectly ordered crystals, without zero-point energy, spin–orbit coupling, a Hubbard U or long-range dispersion forces."}, "values": {"volume_Å3_per_atom": 9.58, "density_g_per_cm3": 12.25, "formation_energy_eV_per_atom": -0.142, "band_gap_eV": 0.0, "magnetic_order": "none"}, "structure": {"origin_choice": 2, "cell": {"a": 2.931, "b": 4.745, "c": 4.132}, "sites": [["Os", "2a", 0.25, 0.25, 0.1587], ["B", "4e", 0.25, 0.0572, 0.6388]], "relaxed_in": "BLYP", "starting_structure": "a measured one from the Crystallography Open Database", "before_relaxation": {"space_group": "Pmmn", "origin_choice": 2, "cell": {"a": 2.872, "b": 4.684, "c": 4.076}, "sites": [["Os", "2a", 0.25, 0.25, 0.1535], ["B", "4e", 0.25, 0.058, 0.632]]}}, "measured": ["Measured at an unlisted temperature: a = 2.872 Å, b = 4.684 Å and c = 4.076 Å (Acta Chemica Scandinavica, 1963; COD 1510804). The relaxed volume is 4.8% larger. In the measured cell, the relaxed fractional coordinates put every atom within 0.03 Å of its measured place."], "notes_on_the_results": {"notes": ["Relaxed OsB₂: space group Pmmn, 6 atoms in the primitive cell, 9.58 Å³ per atom, 12.25 g/cm³", "Neighbours: Os has 8 B (2 at 2.18, 4 at 2.23 and 2 at 2.33 Å) and 6 Os (2 at 2.93 and 4 at 3.08 Å). B has 3 B (1 at 1.83 and 2 at 1.94 Å) and 4 Os (1 at 2.18, 2 at 2.23 and 1 at 2.33 Å).", "Formation energy: −0.142 eV per atom, from hcp Os (space group P6_3/mmc) and α-rhombohedral B (space group R-3m).", "Magnetism: no moments. No lower state came from starting with parallel spins.", "Band gap (BLYP): none, so it is a metal. The density of states at the Fermi level, averaged over about 0.1 eV, is 0.21 per eV per atom."]}, "run_times": {"this_calculation": ["BLYP single point, 5 runs (6 atoms): from 4 s (160 k-points, spin-polarised) to 6 s (1,512 k-points) on 4 vCPUs (AMD EPYC), summing to 23 s.", "BLYP relaxation (6 atoms, 672 k-points, 7 steps): 11 s on 4 vCPUs (AMD EPYC).", "BLYP single point with band energies (6 atoms, 756 k-points, bands at 584 k-points): 7 s on 4 vCPUs (AMD EPYC).", "Together these used 2.7 vCPU-minutes."]}}